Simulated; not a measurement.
{"formula": "C27H34N6RuSi3", "space_group": "R3", "property": "electric field gradients and quadrupole couplings", "method": {"name": "r²SCAN+rVV10", "program": "dft", "known_error": "In our tests on 74 crystals, 83 quadrupole couplings of various elements lay typically 10% from the measured ones, and within 25% four times in five, though small ones can be far off."}, "notes": ["The gradients are for atoms at rest. Vzz is the tensor's principal value of largest size. A coupling is the size of eQVzz/h, for the isotope's tabulated quadrupole moment Q (Stone, IAEA, INDC(NDS)-0833, 2021). A site's number counts its element's sites in the structure's order.", "Our tests had no ²H, and no ¹⁴N in a molecule. Where water or a CH₃, NH₃ or NH₄ group turns, a measured coupling is an average, and can be far smaller.", "The remaining notes are on the crystal's structure and ground state.", "In a crystal of molecules, the gap in r²SCAN+rVV10 was typically 35 to 45% narrower than by G₀W₀ in our tests."], "caution": "Some of these results are doubtful; see the notes after them.", "values": {"sites": {"N1": {"Vzz_1e21_V_per_m2": 4.13, "asymmetry": 0.61, "Vzz_axis": "at 38° to its shortest bond (to C)", "isotope": "14N", "quadrupole_coupling_size_MHz": 2.04, "highest_NQR_line_MHz": 1.84}, "N2": {"Vzz_1e21_V_per_m2": -5.38, "asymmetry": 0.1, "Vzz_axis": "at 56° to its shortest bond (to C)", "isotope": "14N", "quadrupole_coupling_size_MHz": 2.66, "highest_NQR_line_MHz": 2.06}, "H1": {"Vzz_1e21_V_per_m2": 1.48, "asymmetry": 0.0, "isotope": "2H", "quadrupole_coupling_size_MHz": 0.102, "highest_NQR_line_MHz": 0.077}, "H2": {"Vzz_1e21_V_per_m2": 2.86, "asymmetry": 0.08, "isotope": "2H", "quadrupole_coupling_size_MHz": 0.198, "highest_NQR_line_MHz": 0.152}, "H3": {"Vzz_1e21_V_per_m2": 2.87, "asymmetry": 0.03, "isotope": "2H", "quadrupole_coupling_size_MHz": 0.199, "highest_NQR_line_MHz": 0.151}, "H4": {"Vzz_1e21_V_per_m2": 2.9, "asymmetry": 0.07, "isotope": "2H", "quadrupole_coupling_size_MHz": 0.2, "highest_NQR_line_MHz": 0.154}, "H5": {"Vzz_1e21_V_per_m2": 2.84, "asymmetry": 0.03, "isotope": "2H", "quadrupole_coupling_size_MHz": 0.196, "highest_NQR_line_MHz": 0.149}, "H6": {"Vzz_1e21_V_per_m2": 2.86, "asymmetry": 0.03, "isotope": "2H", "quadrupole_coupling_size_MHz": 0.197, "highest_NQR_line_MHz": 0.15}, "H7": {"Vzz_1e21_V_per_m2": 2.86, "asymmetry": 0.04, "isotope": "2H", "quadrupole_coupling_size_MHz": 0.198, "highest_NQR_line_MHz": 0.15}, "H8": {"Vzz_1e21_V_per_m2": 2.9, "asymmetry": 0.05, "isotope": "2H", "quadrupole_coupling_size_MHz": 0.2, "highest_NQR_line_MHz": 0.153}, "H9": {"Vzz_1e21_V_per_m2": 2.86, "asymmetry": 0.03, "isotope": "2H", "quadrupole_coupling_size_MHz": 0.198, "highest_NQR_line_MHz": 0.15}, "H10": {"Vzz_1e21_V_per_m2": 3.0, "asymmetry": 0.07, "isotope": "2H", "quadrupole_coupling_size_MHz": 0.208, "highest_NQR_line_MHz": 0.159}, "H11": {"Vzz_1e21_V_per_m2": 2.87, "asymmetry": 0.08, "isotope": "2H", "quadrupole_coupling_size_MHz": 0.199, "highest_NQR_line_MHz": 0.153}, "H12": {"Vzz_1e21_V_per_m2": 2.84, "asymmetry": 0.03, "isotope": "2H", "quadrupole_coupling_size_MHz": 0.196, "highest_NQR_line_MHz": 0.149}, "Ru": {"Vzz_1e21_V_per_m2": 6.81, "asymmetry": 0.0, "isotope": "101Ru", "quadrupole_coupling_size_MHz": 75.8, "highest_NQR_line_MHz": 22.7}, "Si": {"Vzz_1e21_V_per_m2": 7.13, "asymmetry": 0.51}, "C1": {"Vzz_1e21_V_per_m2": -2.72, "asymmetry": 0.29}, "C2": {"Vzz_1e21_V_per_m2": -1.22, "asymmetry": 0.22}, "C3": {"Vzz_1e21_V_per_m2": 3.24, "asymmetry": 0.11}, "C4": {"Vzz_1e21_V_per_m2": 1.99, "asymmetry": 0.32}, "C5": {"Vzz_1e21_V_per_m2": 2.44, "asymmetry": 0.1}, "C6": {"Vzz_1e21_V_per_m2": -1.65, "asymmetry": 0.49}, "C7": {"Vzz_1e21_V_per_m2": 0.89, "asymmetry": 0.85}, "C8": {"Vzz_1e21_V_per_m2": -2.46, "asymmetry": 0.92}, "C9": {"Vzz_1e21_V_per_m2": -1.1, "asymmetry": 0.16}}}, "structure": {"cell": {"a": 15.088, "c": 10.957}, "sites": [["N", "9b", 0.0412, 0.8131, 0], ["N", "9b", 0.0434, 0.1336, 0.1296], ["H", "3a", 0, 0, 0.8639], ["H", "9b", 0.0299, 0.6776, 0.925], ["H", "9b", 0.0926, 0.904, 0.7402], ["H", "9b", 0.1035, 0.421, 0.0395], ["H", "9b", 0.1108, 0.6694, 0.3856], ["H", "9b", 0.1083, 0.4147, 0.5343], ["H", "9b", 0.1259, 0.0981, 0.6812], ["H", "9b", 0.1424, 0.39, 0.3126], ["H", "9b", 0.1381, 0.3857, 0.679], ["H", "9b", 0.1516, 0.6878, 0.1108], ["H", "9b", 0.1457, 0.0745, 0.2546], ["H", "9b", 0.1601, 0.3325, 0.546], ["Ru", "3a", 0, 0, 0.0067], ["Si", "9b", 0.1512, 0.1146, 0.9067], ["C", "9b", 0.0052, 0.6047, 0.6636], ["C", "9b", 0.0105, 0.8499, 0.747], ["C", "9b", 0.0134, 0.4635, 0.9279], ["C", "9b", 0.0176, 0.5207, 0.826], ["C", "9b", 0.0287, 0.2306, 0.295], ["C", "9b", 0.0919, 0.8718, 0.0982], ["C", "9b", 0.1244, 0.7405, 0.0921], ["C", "9b", 0.1456, 0.0053, 0.2285], ["C", "9b", 0.1636, 0.4013, 0.584]], "relaxed_in": "r²SCAN+rVV10", "starting_structure": "a measured one from the Crystallography Open Database"}, "ground_state": {"method": "r²SCAN+rVV10", "program": "dft", "energy_above_hull_meV_per_atom": 205, "magnetic_order": "none"}, "notes_on_the_results": {"notes": ["By Löwdin's projections, N1's p orbital along the axis of Vzz holds 1.18 electrons, and the two across it 1.43 each on average; N2's p orbital along the axis of Vzz holds 1.50 electrons, and the two across it 1.21 each on average. These counts move charge from anions to cations, so they compare only between sites with like neighbours, and to about 0.03 electron. In our tests such counts followed large changes of a gradient, but not always those of about 10%.", "Where the asymmetry is near 1, Vzz's sign and axis say little."]}, "run_times": {"this_property": ["r²SCAN+rVV10 single point with electric field gradients (71 atoms, 4×4×4 k-mesh): 18 s on 16 vCPUs (AMD EPYC).", "r²SCAN+rVV10 single point (71 atoms, 4×4×4 k-mesh): 55 s on 16 vCPUs (Intel Xeon).", "Together these used 19 vCPU-minutes."]}}